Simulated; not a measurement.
{"formula": "Sr2InNbO6", "space_group": "P2_1/c", "property": "point defect", "of": {"defect": "Sn on In's site"}, "method": {"name": "DD-RSH-CAM supercell at one k-point, with the atoms held where r²SCAN left them after a search in PBEsol, and corrected for its size", "program": "VASP 6.6.1, with our DFT code for the band gap and the permittivities, and pydefect 0.10.1 for the correction", "known_error": "Seventeen donors' levels were 0.19 eV from measured ones on average, but the six deeper than 0.1 eV were 0.4 off and the worst 1.7."}, "notes": ["Charges from +1 to −1 were calculated, in a supercell of 80 atoms whose images lie 11.5 Å apart. There, at one mean-value k-point, away from Γ, VASP relaxed eleven defect structures with PBEsol, and then, with r²SCAN, the best at each charge that the defect held. A relaxation stops, often at its first step in the second functional, once it is predicted to gain under 4 meV more in the first or 8 meV in the second, and that gain is counted. One that runs out of steps may have up to 50 meV left. The size correction (after Kumagai and Oba) uses a static permittivity of 23 to 26 by axis.", "VASP then ran DD-RSH-CAM on four of the defect's structures and on the perfect cell, with the atoms held. Those are the states that were stable in r²SCAN or might become so, and the hybrid hasn't tested any other charge. The valence-band top is the perfect cell's highest level, moved by r²SCAN's step from its k-point to the true top, and the gap of 6.5 eV is DD-RSH-CAM's by our DFT code. DD-RSH-CAM's share of exact exchange falls from 100% at short range to 23% at long range, which is the inverse of the crystal's electronic permittivity, and is half way between at 0.3 Å. Where a band edge is made of d levels whose shell isn't full, DD-RSH-CAM's gap can be far too wide: by 1 to 3 eV in the monoxides from MnO to NiO (Liu et al., 2020, J. Phys.: Condens. Matter 32, 015502). In our tests it is 0.7 eV too wide in TiO₂, whose shell is empty, and in LiCoO₂, whose cobalt has no moment, it is 6.5 eV where HSE06 gives 4.2.", "Only the nearest neighbours are listed, so longer bonds may be left out.", "The remaining notes are on the crystal's structure and ground state.", "In a wide-gap oxide of Ti, V, Nb, Ta, Mo or W, the gap in r²SCAN is typically 0 to 15% below the measured edge of absorption, by our tests."], "caution": "Some of these results are doubtful; see the notes after them.", "values": {"host_band_gap_eV": 6.54, "stable_charges": [1, 0, -1], "transition_levels": [{"charges": "+1/0", "above_valence_band_eV": 5.24, "below_conduction_band_eV": 1.29}, {"charges": "0/-1", "above_valence_band_eV": 5.68, "below_conduction_band_eV": 0.86}]}, "structure": {"cell": {"a": 5.734, "b": 5.769, "c": 9.947, "beta": 125.29}, "sites": [["Sr", "4e", 0.2435, 0.0303, 0.7496], ["In", "2a", 0, 0, 0], ["Nb", "2d", 0.5, 0, 0.5], ["O", "4e", 0.1909, 0.206, 0.4646], ["O", "4e", 0.2579, 0.7257, 0.4623], ["O", "4e", 0.33, 0.0162, 0.2605]], "relaxed_in": "r²SCAN", "starting_structure": "a measured one from the Crystallography Open Database"}, "ground_state": {"method": "r²SCAN", "program": "our DFT code", "energy_above_hull_meV_per_atom": 0, "magnetic_order": "none"}, "notes_on_the_results": {"notes": ["As the Fermi level rises through the gap, the defect's charge goes from +1 to 0, then −1. (+1/0) lies 5.24 eV above the valence-band top and 1.29 eV below the conduction-band bottom. (0/−1) lies 5.68 eV above the valence-band top and 0.86 eV below the conduction-band bottom.", "Counting from the valence-band top, the study from r²SCAN's energies, in HSE06's gap of 5.3 eV, has (+1/0) at 4.47 eV; (0/−1) unsettled at 4.73 eV. That puts (+1/0) 0.81 eV below HSE06's conduction-band bottom. That study's energy at a charge of 0 isn't plain r²SCAN's, whose self-interaction tends to spread a carrier. The trapped electron's energy is taken from its orbital, as calculated in the same structure without that carrier.", "At a charge of +1, it has 6 O at 2.08 Å, where In had 6 O at 2.16 Å. At a charge of 0, with one unpaired electron and 85% of the atoms' spin on one Nb, it has 6 O at 2.02 to 2.08 Å, where In had 6 O at 2.16 Å. At a charge of −1, it has 6 O at 2.26 to 2.30 Å, where In had 6 O at 2.16 Å.", "At a charge of 0, DD-RSH-CAM leaves a force of 0.7 eV/Å, net of any in the perfect cell, on an atom, so that state might gain up to some tenths of an eV by relaxing. With self-interaction taken out, the study in r²SCAN traps an electron 0.81 eV from the conduction-band bottom, at a charge of 0. Methods can differ by half an eV or more on such a carrier, even on one structure.", "In the study in r²SCAN, the last electron at a charge of −1 is bound hardly more deeply, if at all, than one that traps itself in the perfect crystal, which gains 0.60 eV with its self-interaction avoided. So it may belong or pass to the host, and that charge may not be stable.", "The remaining notes are on the crystal's structure and ground state.", "Learned potentials relaxed some other structures of this formula and put them higher, and DFT didn't calculate them, so one may still be lower."]}, "run_times": {"this_property": ["Our DFT code, r²SCAN DFPT permittivity and Born charges with their ground state (20 atoms, 36 k-points, further k-points of its own for the field's response): 18 s on 16 vCPUs (AMD EPYC).", "Our DFT code, RPA@r²SCAN dielectric matrix at one q-point with its ground state (20 atoms, 2 k-points, 1,120 empty bands, 150 eV screening cutoff): 29 s on 16 vCPUs (AMD EPYC).", "Our DFT code, DD-RSH-CAM single point (20 atoms, 24 k-points): 54 s on 16 vCPUs (AMD EPYC).", "Our DFT code, DD-RSH-CAM's screened stand-in single point with band energies (20 atoms, 24 k-points, bands at 5 k-points): 1.9 min on 16 vCPUs (AMD EPYC).", "Our DFT code, r²SCAN single point (20 atoms, 36 k-points): 15 s on 4 vCPUs (AMD EPYC).", "Our DFT code, HSE06 single point with band energies (20 atoms, 24 k-points, bands at 5 k-points): 77 s on 16 vCPUs (AMD EPYC).", "Our DFT code, r²SCAN single point with band energies (20 atoms, 64 k-points, bands at 4 k-points): 15 s on 4 vCPUs (AMD EPYC).", "Our DFT code, r²SCAN DFPT Γ-point phonons, permittivity and Born charges with their ground state (20 atoms, 36 k-points, further k-points of its own for the field's response): 1.8 min on 16 vCPUs (Intel Xeon).", "pydefect, finite-size charge corrections, 18 runs: 2 to 5 s each on 4 vCPUs, summing to 52 s.", "Its runs, timed or not, include those on the perfect crystal, and the semilocal search for the defect's structures."]}}